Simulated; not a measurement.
{"formula": "Sm2H4S", "space_group": "R-3m", "property": "band gap", "method": {"name": "HSE06, without phonons or spin–orbit coupling", "program": "our DFT code", "known_error": "In our tests on six semiconductors with 4f electrons in the core, HSE06's gap was narrower than the measured one, mostly an edge of absorption, by 0.35 eV on average and by up to 0.6."}, "notes": ["HSE06's band edges were sought on its k-mesh, at points where the ground state's bands lie at or near their edges, and where its own levels pointed to a narrower gap. So a place that symmetry doesn't fix is usually taken from those bands, and is only rough.", "Real 4f levels can lie within the gap, and absorb light below it.", "Coordinates of k are in the reciprocal axes of the conventional cell.", "The remaining notes are on the crystal's structure and ground state.", "Sm is calculated as trivalent, with its 4f electrons held in the core, so their moment and levels are left out. Its PAW file is pslibrary's, regenerated with an added f projector that was set by agreement with VASP.", "Sm's empty 4f level may really lie below the conduction band, and narrow the gap."], "values": {"band_gap_eV": 1.92, "gap_type": "indirect", "valence_top_at": "Γ", "conduction_bottom_at": "near k = (0.14, 0.14, 0)", "least_direct_gap_eV": 2.09, "least_direct_gap_at": "Γ"}, "structure": {"cell": {"a": 3.825, "c": 21.312}, "sites": [["Sm", "6c", 0, 0, 0.2445], ["H", "6c", 0, 0, 0.137], ["H", "6c", 0, 0, 0.432], ["S", "3a", 0, 0, 0]], "relaxed_in": "r²SCAN", "starting_structure": "a guess, made by putting other elements into another crystal's structure, and relaxing or resizing it with learned potentials"}, "ground_state": {"method": "r²SCAN", "program": "our DFT code", "energy_above_hull_meV_per_atom": 0, "band_gap_eV": 1.58, "magnetic_order_without_4f_moments": "none"}, "run_times": {"this_property": ["Our DFT code, HSE06 single point with band energies (7 atoms, 108 k-points, bands at 3 k-points): 23 s on 16 vCPUs (Intel Xeon)."]}}